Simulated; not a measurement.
{"formula": "EuAu2Ge2", "space_group": "I4/mmm", "property": "magnetic moments under pressure", "method": {"name": "r²SCAN, from cells of slightly less and more volume with the shape and atoms relaxed, at 0 K", "program": "dft", "known_error": "In our tests of r²SCAN on three strongly magnetic metals, the net moment's fall with pressure was within 12% of the measured one in two of them, but three times too small in YFe₂, and in 29 crystals whose d ln m/d ln V was 1 or more, another meta-GGA found no magnetic order in half, and typically differed by a factor of two in the rest."}, "notes": ["The values leave out spin–orbit coupling.", "The remaining notes are on the crystal's structure and ground state.", "r²SCAN puts Eu's filled 4f levels too high, which narrows the gap of a compound of divalent Eu or closes it, and its volume can be 5% too small.", "r²SCAN can choose the wrong magnetic order in a metal."], "values": {"log_moment_slope_with_log_volume": 0.04, "hydrostatic_bulk_modulus_GPa": 82.8}, "structure": {"cell": {"a": 4.477, "c": 10.39}, "sites": [["Eu", "2a", 0, 0, 0], ["Au", "4d", 0, 0.5, 0.25], ["Ge", "4e", 0, 0, 0.3817]], "relaxed_in": "r²SCAN", "starting_structure": "a calculated one from the Materials Project"}, "ground_state": {"method": "r²SCAN", "program": "dft", "energy_above_hull_meV_per_atom": 0, "magnetic_order": "antiferromagnetic"}, "notes_on_the_results": {"notes": ["With 2% less and more volume (steps of 0.02 in ln V), and the shape and atoms relaxed, in the same magnetic order, the pressure changes by +1.74 and −1.57 GPa, which is a bulk modulus of 82.8 GPa. Each 1% of volume changes a by 0.41% and c by 0.17%.", "The integral of the spin density's size, which is 1.41 μB per atom, changes by −0.09% when squeezed and by +0.09% when stretched, so d ln m/d ln V is 0.04.", "The remaining notes are on the crystal's structure and ground state.", "Spin–orbit coupling takes the ground state's density of states at the Fermi level from 0.44 to 0.55 per eV per atom."]}, "run_times": {"this_property": ["r²SCAN relaxation in a fixed cell, 7 runs (10 atoms, 480 k-points, spin-polarised): from 34 s (1 step) to 88 s (5 steps) on 16 vCPUs (AMD EPYC), summing to 7.2 min."]}}